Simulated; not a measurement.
{"formula": "Ba2AgScO4", "space_group": "P4/mmm", "property": "band gap", "method": {"name": "HSE06, without phonons or spin–orbit coupling, but for the values that name the coupling", "program": "dft", "known_error": "In our tests on 80 compounds of Cu or Ag, HSE06 missed the measured gap by 0.35 eV on average, and was usually too narrow."}, "structure": {"cell": {"a": 4.122, "c": 8.411}, "sites": [["Ag", "1a", 0, 0, 0], ["Ba", "2h", 0.5, 0.5, 0.2794], ["Sc", "1b", 0, 0, 0.5], ["O", "2e", 0, 0.5, 0.5], ["O", "2g", 0, 0, 0.2394]], "relaxed_in": "r²SCAN", "starting_structure": "a calculated one, made by putting other elements into a structure from the Materials Project or the Crystallography Open Database and relaxing it with the learned potential PET-OMat"}, "values": {"band_gap_eV": 3.17, "gap_type": "indirect", "valence_top_at": "Z", "conduction_bottom_at": "X", "least_direct_gap_eV": 3.31, "least_direct_gap_at": "X", "band_gap_with_spin_orbit_eV": 3.12}, "ground_state": {"method": "r²SCAN", "program": "dft", "energy_above_hull_meV_per_atom": 0, "band_gap_eV": 2.33, "magnetic_order": "none"}, "notes_on_the_results": {"notes": ["The gap with spin–orbit coupling is HSE06's, less the 0.05 eV that the coupling takes from the gap in r²SCAN on this structure."]}, "run_times": {"this_property": ["HSE06 single point with band energies (8 atoms, 64 k-points, bands at 1 k-point): 13 s on 16 vCPUs (AMD EPYC).", "r²SCAN+SOC single point with band energies (8 atoms, 64 k-points, with a search for the band edges over many further k-points): 11 s on 16 vCPUs (AMD EPYC).", "Together these used 6.4 vCPU-minutes.", "Of these, the runs added for a study of the band edges with spin–orbit coupling (methods run: r²SCAN+SOC) used 2.9 vCPU-minutes.", "A calculation may also rest on runs that weren't added for it."]}}